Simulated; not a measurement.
{"formula": "Na2CaGeCl6", "space_group": "R3", "property": "orbital make-up of the electronic states", "method": {"name": "r²SCAN+rVV10, with Löwdin's projections of the states", "program": "our DFT code", "known_error": "In our tests on 61 crystals, our DFT code and VASP agreed within 0.05 eV on a centre and 1 point on a share nine times in ten, but another choice of orbitals often changes a share by 10 to 60% of itself, and typically moves a centre by 0.1 eV, or by 0.3 for an early metal's d and 0.7 for a metal's p."}, "notes": ["Our DFT code projects the states on free atoms' orbitals, made orthogonal by Löwdin's method, and our own script averages over energy, so counts and shares are approximate.", "A shell's centre is the mean energy of the middle 80% of its filled states, over all its element's atoms, and its marks are the means around their 10% and 90% points. Its count includes its share of the bonds, so a formally empty shell has one too.", "Energies are from the valence-band top, and states are counted down to −17 eV. A shell may have gaps between its marks, so its centre is a mean and needn't be a level. Weight in a distant band can pull a mark far out, and the centre too.", "The shares of the highest filled and the lowest empty state are means over any states that are degenerate with them. Those within 0.3 eV can differ, since a flatter band nearby can outweigh that state.", "The rest of the states lies in shells that aren't named, such as most elements' outer s, or in no orbital, as between the atoms. Most metals' empty p shells aren't projected on, so their neighbours' counts and shares take in part of that weight.", "The empty d shell of Ca is projected on for the shares, and not for the counts.", "The d shell of Ca is wide enough to take in part of the neighbours' states, so its weight in the filled states can be too high.", "The remaining notes are on the crystal's structure and ground state.", "The gap of a halide in r²SCAN+rVV10 is typically 25 to 35% too narrow, by our tests."], "structure": {"cell": {"a": 6.878, "c": 18.422}, "sites": [["Na", "3a", 0, 0, 0], ["Na", "3a", 0, 0, 0.4989], ["Ca", "3a", 0, 0, 0.1985], ["Ge", "3a", 0, 0, 0.6968], ["Cl", "9b", 0.0335, 0.3502, 0.7693], ["Cl", "9b", 0.0365, 0.6776, 0.2709]], "relaxed_in": "r²SCAN+rVV10", "starting_structure": "a calculated one from the Alexandria database"}, "values": {"filled_shells": {"Ge 4s": {"electrons_per_atom": 2.0, "centre_eV": -5.38, "lower_mark_eV": -8.4, "upper_mark_eV": -0.1}, "Ge 4p": {"electrons_per_atom": 1.4, "centre_eV": null, "lower_mark_eV": null, "upper_mark_eV": -2.7}, "Cl 3p": {"electrons_per_atom": 5.6, "centre_eV": -2.11, "lower_mark_eV": -3.4, "upper_mark_eV": -1.2}}, "shares_within_0.3_eV_of_the_valence_band_top_percent": {"Cl 3p": 68, "Ge 4s": 27, "Ca 3d": 2, "the rest": 3}, "shares_within_0.3_eV_of_the_conduction_band_bottom_percent": {"Ge 4p": 62, "Cl 3p": 13, "Ca 3d": 11, "the rest": 14}, "shares_of_the_highest_filled_state_percent": {"Cl 3p": 69, "Ge 4s": 28, "Ca 3d": 1, "the rest": 2}, "shares_of_the_lowest_empty_state_percent": {"Ge 4p": 59, "Ca 3d": 18, "Cl 3p": 10, "the rest": 14}}, "ground_state": {"method": "r²SCAN+rVV10", "program": "our DFT code", "energy_above_hull_meV_per_atom": 40, "magnetic_order": "none"}, "notes_on_the_results": {"notes": ["Part of Ge 4p lies far down, among the s bands, which pull its lower mark down to −14.3 eV, and can pull its centre too, which comes out at −4.81 eV, so neither is given as a value."]}, "run_times": {"this_property": ["Our DFT code, r²SCAN+rVV10 single point with density of states, 2 runs (10 atoms, 5×5×5 k-mesh, 10×10×10 k-mesh for the density of states): 35 to 37 s each on 16 vCPUs (Intel Xeon).", "Of these, the runs added for the analysis of the shells (methods run: r²SCAN+rVV10) used 9.3 vCPU-minutes.", "Of these, the runs added for the analysis of the band edges (methods run: r²SCAN+rVV10) used 9.9 vCPU-minutes.", "A calculation may also rest on runs that weren't added for it."]}}